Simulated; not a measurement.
{"formula": "Pb2ScInBr8", "space_group": "P2/m", "property": "orbital make-up of the electronic states", "method": {"name": "r²SCAN+rVV10, with Löwdin's projections of the states", "program": "our DFT code", "known_error": "In our tests on 61 crystals, our DFT code and VASP agreed within 0.05 eV on a centre and 1 point on a share nine times in ten, but another choice of orbitals often changes a share by 10 to 60% of itself, and typically moves a centre by 0.1 eV, or by 0.3 for an early metal's d and 0.7 for a metal's p."}, "notes": ["Our DFT code projects the states on free atoms' orbitals, made orthogonal by Löwdin's method, and our own script averages over energy, so counts and shares are approximate.", "A shell's centre is the mean energy of the middle 80% of its filled states, over all its element's atoms, and its marks are the means around their 10% and 90% points. Its count includes its share of the bonds, so a formally empty shell has one too.", "Energies are from the valence-band top, and states are counted down to −17 eV. A shell may have gaps between its marks, so its centre is a mean and needn't be a level. Weight in a distant band can pull a mark far out, and the centre too.", "The shares of the highest filled and the lowest empty state are means over any states that are degenerate with them. Those within 0.3 eV can differ, since a flatter band nearby can outweigh that state.", "The rest of the states lies in shells that aren't named, such as most elements' outer s, or in no orbital, as between the atoms. Most metals' empty p shells aren't projected on, so their neighbours' counts and shares take in part of that weight.", "The d shell of Sc is wide enough to take in part of the neighbours' states, so its weight in the filled states can be too high.", "These states are calculated without spin–orbit coupling, which would split Br 4p, In 5p and Pb 6p.", "The remaining notes are on the crystal's structure and ground state.", "Without spin–orbit coupling, the gap in r²SCAN+rVV10 of a compound of Pb, Bi or Po can be far wider than the real one, as it is in PbTe and Bi₂Te₃.", "With spin–orbit coupling a gap in r²SCAN+rVV10 is usually too narrow, so it needn't be nearer the real one than the gap without."], "structure": {"cell": {"a": 6.596, "b": 8.926, "c": 7.007, "beta": 91.2}, "sites": [["Pb", "2i", 0, 0.2452, 0], ["Sc", "1g", 0.5, 0, 0.5], ["In", "1h", 0.5, 0.5, 0.5], ["Br", "2m", 0.2825, 0, 0.8204], ["Br", "2n", 0.2426, 0.5, 0.8698], ["Br", "4o", 0.2579, 0.2112, 0.3603]], "relaxed_in": "r²SCAN+rVV10", "starting_structure": "a calculated one from the Alexandria database"}, "values": {"filled_shells": {"Pb 6s": {"electrons_per_atom": 2.0, "centre_eV": -7.76, "lower_mark_eV": -9.0, "upper_mark_eV": -2.1}, "Pb 6p": {"electrons_per_atom": 1.3, "centre_eV": null, "lower_mark_eV": null, "upper_mark_eV": -2.6}, "Sc 3d": {"electrons_per_atom": 1.5, "centre_eV": null, "lower_mark_eV": null, "upper_mark_eV": -1.8}, "In 5s": {"electrons_per_atom": 1.9, "centre_eV": -2.44, "lower_mark_eV": -5.0, "upper_mark_eV": -0.2}, "In 5p": {"electrons_per_atom": 0.9, "centre_eV": null, "lower_mark_eV": null, "upper_mark_eV": -2.4}, "Br 4p": {"electrons_per_atom": 5.4, "centre_eV": -2.93, "lower_mark_eV": -4.4, "upper_mark_eV": -1.8}}, "shares_within_0.3_eV_of_the_valence_band_top_percent": {"In 5s": 47, "Br 4p": 46, "Pb 6p": 2, "Sc 3d": 2, "Pb 6s": 1, "the rest": 2}, "shares_within_0.3_eV_of_the_conduction_band_bottom_percent": {"Sc 3d": 74, "Pb 6p": 16, "Br 4p": 5, "In 5p": 1, "the rest": 3}, "shares_of_the_highest_filled_state_percent": {"Br 4p": 49, "In 5s": 47, "Pb 6p": 1, "Pb 6s": 1, "the rest": 2}, "shares_of_the_lowest_empty_state_percent": {"Sc 3d": 73, "Pb 6p": 21, "Br 4p": 2, "In 5p": 1, "the rest": 3}}, "ground_state": {"method": "r²SCAN+rVV10", "program": "our DFT code", "energy_above_hull_meV_per_atom": 73, "magnetic_order": "none"}, "notes_on_the_results": {"notes": ["Part of Pb 6p lies far down, among the s bands, which pull its lower mark down to −15.1 eV, and can pull its centre too, which comes out at −4.95 eV, so neither is given as a value.", "Part of Sc 3d lies far down, among the s bands, which pull its lower mark down to −10.0 eV, and can pull its centre too, which comes out at −3.51 eV, so neither is given as a value.", "Part of In 5p lies far down, among the s bands, which pull its lower mark down to −15.2 eV, and can pull its centre too, which comes out at −5.42 eV, so neither is given as a value."]}, "run_times": {"this_property": ["Our DFT code, r²SCAN+rVV10 single point with density of states (12 atoms, 48 k-points, 504-point k-mesh for the density of states): 73 s on 16 vCPUs (Intel Xeon)."]}}